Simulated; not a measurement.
{"formula": "Cs3Sb2Cl9", "space_group": "P-3m1", "property": "Mössbauer parameters", "of": {"nucleus": "121Sb"}, "method": {"name": "r²SCAN+rVV10", "program": "dft", "known_error": "In our tests its isomer shifts missed 16 measured ones by 0.5 mm/s on average, and its quadrupole couplings missed 83 measured ones of various elements, three of them Sb's, by 10% in the median."}, "notes": ["The parameters are for atoms at rest. Velocities are for the γ ray of 37.13 keV. The coupling is eQVzz, for the ground level's tabulated quadrupole moment Q of −543 mb (Stone, IAEA, INDC(NDS)-0833, 2021).", "The isomer shift is against InSb, from the density at the nucleus by a straight line that is fitted to the measured shifts of 16 sites. In our tests that line put InSb itself at +0.47 mm/s, and not at zero. How well it ranks similar crystals hasn't been tested.", "Spin–orbit coupling is left out, which can move the gradients at and beside Sb. In our tests it moved some heavy elements' by next to nothing, and Bi's in Bi₂Se₃ by over half.", "The remaining notes are on the crystal's structure and ground state.", "The gap of a halide in r²SCAN+rVV10 is typically 25 to 35% too narrow, by our tests.", "With spin–orbit coupling a gap in r²SCAN+rVV10 is usually too narrow, so it needn't be nearer the real one than the gap without."], "structure": {"cell": {"a": 7.497, "c": 9.231}, "sites": [["Cs", "1a", 0, 0, 0], ["Cs", "2d", "1/3", "2/3", 0.3311], ["Sb", "2d", "1/3", "2/3", 0.8094], ["Cl", "3e", 0.5, 0, 0], ["Cl", "6i", 0.1714, 0.8286, 0.6611]], "relaxed_in": "r²SCAN+rVV10", "starting_structure": "a calculated one from the Materials Project"}, "values": {"sites": {"Sb": {"isomer_shift_mm_per_s": -9.48, "quadrupole_coupling_mm_per_s": 2.38, "Vzz_1e21_V_per_m2": -5.43, "asymmetry": 0, "Vzz_axis": "along c"}}}, "ground_state": {"method": "r²SCAN+rVV10", "program": "dft", "energy_above_hull_meV_per_atom": 0, "magnetic_order": "none"}, "notes_on_the_results": {"notes": ["By Löwdin's projections, Sb's valence shell holds 1.91 s and 1.99 p electrons, of which the p orbital along the axis of Vzz holds 0.69 electrons, and the two across it 0.65 each on average. These counts move charge from anions to cations, so they compare only between sites with like neighbours, and to about 0.03 electron. In our tests an imbalance of under 0.2 electron followed the gradient poorly. In a few test crystals an s electron was worth about −19 mm/s of shift, and a p electron +1."]}, "run_times": {"this_property": ["r²SCAN+rVV10 single point with electric field gradients (14 atoms, 100 k-points): 20 s on 4 vCPUs (AMD EPYC).", "r²SCAN+rVV10 single point (14 atoms, 100 k-points): 25 s on 4 vCPUs (AMD EPYC).", "Together these used 3.0 vCPU-minutes."]}}